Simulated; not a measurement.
{"formula": "Au", "space_group": "Fm-3m", "property": "relaxed structure and ground state", "method": {"name": "MS2", "program": "VASP 6.6.1", "in_general": "The crystal is relaxed with density functional theory in VASP, a plane-wave PAW code, using MS2, a meta-GGA functional, with spin. DFT starts from a learned potential's guess (PET-MAD or PET-OMat) where that lies near the starting structure, and from the starting structure too where the guess goes far. A few collinear magnetic orders are tried wherever a moment survives, and the relaxation keeps the starting symmetry unless such an order lowers it. All this is at 0 K, for perfectly ordered crystals, without zero-point energy, spin–orbit coupling, a Hubbard U or long-range dispersion forces. VASP gives the energies, forces and stresses, and our own optimiser moves the atoms and the cell, with the stress corrected for the finite cutoff. In our tests, runs on one structure settled in states up to 0.17 eV per atom apart, and volumes were up to 8% too small."}, "values": {"volume_Å3_per_atom": 16.93, "density_g_per_cm3": 19.31, "formation_energy_eV_per_atom": 0.0, "band_gap_eV": 0.0, "magnetic_order": "none"}, "structure": {"cell": {"a": 4.076}, "sites": [["Au", "4a", 0, 0, 0]], "relaxed_in": "MS2", "starting_structure": "a measured one from the Crystallography Open Database", "before_relaxation": {"space_group": "Fm-3m", "cell": {"a": 4.072}, "sites": [["Au", "4a", 0, 0, 0]]}}, "measured": ["Measured at 293 K: a = 4.072 Å (Suh et al., Journal of Materials Science, 1988; COD 9013035). The relaxed volume is 0.3% larger."], "notes_on_the_results": {"notes": ["Relaxed Au: space group Fm-3m, 1 atom in the primitive cell, 16.93 Å³ per atom, 19.31 g/cm³", "Neighbours: Au has 12 Au at 2.88 Å [cuboctahedron].", "Formation energy: 0.000 eV per atom, from fcc Au (space group Fm-3m).", "Magnetism: no moments. No lower state came from starting with parallel spins.", "Band gap (MS2): none, so it is a metal. The density of states at the Fermi level, averaged over about 0.1 eV, is 0.28 per eV per atom."]}, "run_times": {"this_calculation": ["VASP, MS2 single point, 3 runs (1 atom, light settings): from 19 s (7×7×7 k-mesh, spin-polarised) to 73 s (13×13×13 k-mesh, spin-polarised) on 4 vCPUs, summing to 2.3 min.", "The learned potential PET-OMat, finite-difference Hessian to precondition DFT's relaxation, 2 runs (1 atom): 9 s each on 4 vCPUs (AMD EPYC).", "VASP, MS2 relaxation, 2 runs (1 atom): 85 s (18×18×18 k-mesh, 3 steps) and 2.6 min (14×14×14 k-mesh, 4 steps) on 4 vCPUs.", "VASP, MS2 single point with band energies (1 atom, 14×14×14 k-mesh, bands at 199 k-points): 49 s on 4 vCPUs (AMD EPYC).", "Together these used 30 vCPU-minutes."]}}